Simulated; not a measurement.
{"formula": "Mg2Pd2Bi", "space_group": "P4/mbm", "property": "optical response and colour of a metal", "method": {"name": "r²SCAN", "program": "dft", "known_error": "In our tests on 21 metals, its reflectance near 633 nm missed the measured one by 4 percentage points in the median, but by 19 to 28 in copper, TiN and AuAl₂, and in an earlier test by 38 in VN."}, "notes": ["The spectrum is that of independent particles, without local fields or spin–orbit coupling. The free electrons' damping isn't calculated, but taken as 0.1 eV. The transitions between bands are smeared by 0.1 eV, and their lifetimes, which would smooth peaks and dips, are left out.", "A reflectance is a flat surface's at normal incidence, and the colour is that of its mirror reflection in daylight. They and ε are means over polarisations. The film is free-standing and has that mean ε, and the sunlight is AM1.5G. The sphere is far smaller than the wavelength, and a value for a range is a mean over photon energy.", "The lowest plasmon is taken as the first energy at which ε₁ rises through zero with an ε₂ under 2, or under 5 if that zero is sharp. The strongest peak of energy loss can lie far higher."], "structure": {"cell": {"a": 7.554, "c": 3.296}, "sites": [["Mg", "4g", 0.1526, 0.6526, 0], ["Pd", "4h", 0.3622, 0.8622, 0.5], ["Bi", "2b", 0, 0, 0.5]], "relaxed_in": "r²SCAN", "starting_structure": "a calculated one from the Alexandria database"}, "values": {"unscreened_plasma_energy_of_free_electrons_eV": 5.9, "least_unscreened_plasma_energy_over_polarisations_eV": 5.06, "polarisation_of_plasmon_and_onset": "along c", "lowest_plasmon_eV": 7.07, "interband_onset_eV": null, "reflectance_percent": {"450 nm": 62, "550 nm": 72, "633 nm": 74, "650 nm": 73}, "permittivity_at_633_nm": {"ε1": -18, "ε2": 18}, "interband_ε2": {"0.5 eV": 39, "0.75 eV": 42, "1 eV": 70, "1.25 eV": 36, "1.5 eV": 28, "2 eV": 17, "3 eV": 8.5, "5 eV": 6.0}, "plasmonic_quality_−ε1/ε2_at_633_nm": 0.96, "colour_CIELAB": {"L*": 88, "a*": -2, "b*": 8, "C*": 8}, "sunlight_absorbed_by_an_opaque_piece_percent": 28, "daylight_through_a_10_nm_film_percent": 27, "width_of_hyperbolic_range_eV": 0.0, "absorption_of_a_small_sphere_in_water_um2_per_um3": {"400 to 700 nm": 19, "700 to 1350 nm": 3.1}, "mean_interband_ε2_from_800_to_2500_nm": 44}, "ground_state": {"method": "r²SCAN", "program": "dft", "energy_above_hull_meV_per_atom": 107, "magnetic_order": "none"}, "notes_on_the_results": {"notes": ["The free electrons' plasma energy is 5.90 eV (5.1 across c and 7.3 along c). The plasmon is given for light polarised along c, where the crystal conducts best. With the transitions between bands, the lowest plasmon lies at 7.07 eV, where that polarisation's ε₁ rises through zero and ε₂, with the free electrons' part, is 2.0. By axis, the lowest plasmons are: none under 8 eV (a zero at 0.69 eV is too damped) across c and 7.07 eV along c.", "Up to 8 eV, the mean ε₂ of the transitions between bands has a local peak of 71 at 1.0 eV. For light polarised along c, the ε₂ of the transitions between bands is already over 1 at 0.3 eV, the lowest energy that is looked at, so no onset is given. A clear window, in which it stays under 1 just above the plasmon, is looked for only where the plasmon lies under 5 eV.", "At 633 nm, depending on the polarisation, it reflects 71% across c and 79% along c, a contrast of 7 points by the unrounded values.", "The absorption of a small sphere of it in water has no strong, clear peak between 0.5 and 5 eV, but rises to 86 μm² per μm³ by 5 eV. The sphere's plasmon needs ε₁ near −3.5 and a small ε₂.", "From 7.07 eV to 7.59 eV, ε₁ is negative for one polarisation and positive for another, and that is the widest of several such stretches. But to count as hyperbolic it has to be larger in size than ε₂ in both, and no such range is 0.05 eV wide. Within that stretch it comes nearest at 7.28 eV, where ε is −1.3 + 2.8i across c and 0.35 + 2.4i along c."]}, "run_times": {"this_property": ["r²SCAN single point with independent-particle optics (10 atoms, 288 k-points, 144-point k-mesh for the optics, 147 bands, k·p interpolation between the k-points): 3.3 min on 4 vCPUs (Intel Xeon)."]}}